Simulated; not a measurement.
{"material": "amorphous Ta₆₄Nb₂₇Si₉ oxide", "family": "optical oxide films and glasses", "design": {"base": "Ta", "second": "Nb", "second_percent": 27, "third": "Si", "third_percent": 9, "fourth": null, "fourth_percent": 0}, "nominal_atomic_percent": {"Nb": 7.81, "O": 71.06, "Si": 2.6, "Ta": 18.52}, "method": "One cell of this glass, which learned potentials quenched from the melt and DFT then relaxed. One cell's values scatter about the glass's. Springs kept the hot anions from pairing. So fast a quench leaves more disorder than a real glass has, and the composition may really crystallise or unmix. VASP then calculated the cells in r²SCAN+rVV10 at one k-point, without spin. A learned potential proposes how the ions follow a strain or a field, and directions in which it slides are pinned. That can leave one cell's modulus a fifth too high. The moduli are Voigt's averages, an upper bound. Neighbours are counted within 1.32 times the cation's usual distance to its three nearest anions, and their means are over the cations. The mean bond length averages each kind of bond's median. The formation energy is from the elements' crystals and molecules, with no correction. The electrons' responses are plain r²SCAN's. The spectrum is of independent electrons on a finer mesh, with the empty bands raised by HSE06's shift. Tauc's line is fitted where α is 30,000 to 200,000 per cm, and no gap is given where it ends well below the cells' lowest transitions. The index is at 633 nm, from ε∞ in a finite field, with that spectrum's dispersion.", "check_against_measurements": {"summary": "Against measurements on dense films and bulk glasses of oxides and oxynitrides, this method's mean error, and its root-mean-square error in a change, were: density 1% low and 5% (45 cases); Young's modulus 18% low and 21% (29 cases); index 1% high and 3% (34 cases); dielectric constant κ 3% low and 37% (76 cases); Tauc gap 13% low and 23% (31 cases, and 1 with no value). Over amorphous materials of all sorts, they were 1% high and 2% for 50 bond lengths, and 1% high and 13% for 53 coordination numbers. No formation energy or thermal conductivity was compared.", "properties": {"density": {"bar": "met", "least_change_taken_as_resolved": "12%"}, "Young's modulus": {"bar": "missed, with an error in a change of 21% (23% among films), against a bar of 11% and 64% for predicting no change", "least_change_taken_as_resolved": "26%"}, "refractive index": {"bar": "missed, with an error in a change of 4.1% among films, against a bar of 3.5% and 19% for predicting no change", "least_change_taken_as_resolved": "7%"}, "dielectric constant κ": {"bar": "missed, with an error in a change of 37% (45% among films), against a bar of 15% and 90% for predicting no change", "least_change_taken_as_resolved": "57%"}, "Tauc gap": {"bar": "missed, with an error in a change of 23%, against a bar of 9% and 39% for predicting no change", "least_change_taken_as_resolved": "26%"}, "mean bond length": {"bar": "missed, with an error in a change of 2.7% among films, against a bar of 2% and 22% for predicting no change", "least_change_taken_as_resolved": "4%"}, "mean coordination number": {"bar": "missed, with an error in a change of 13% (15% among films), against a bar of 10% and 69% for predicting no change", "least_change_taken_as_resolved": "17%"}}}, "atoms_in_the_cell": {"Nb": 8, "O": 71, "Si": 3, "Ta": 18}, "density_g_per_cm3": 6.316, "youngs_modulus_gpa": 74.868, "mean_coordination": 5.483, "mean_bond_length_angstrom": 1.931, "formation_energy_ev_per_atom": -2.955, "bulk_modulus_gpa": 41.473, "shear_modulus_gpa": 31.217, "failures": [], "structure_from_the_learned_potential": {"cubic_cell_side_angstrom": 11.206, "positions_angstrom": {"Nb": [[1.953, 0.958, 4.526], [2.717, 3.438, 7.205], [4.999, 0.929, 3.059], [8.742, 7.38, 4.399], [10.752, 10.21, 4.906], [5.689, 6.042, 0.442], [7.108, 8.931, 9.156], [0.698, 10.163, 1.415]], "O": [[4.697, 0.277, 1.432], [4.543, 3.347, 7.531], [7.054, 4.819, 0.856], [2.232, 3.796, 8.959], [8.938, 8.313, 8.741], [1.659, 1.714, 2.88], [0.08, 1.016, 5.301], [2.617, 0.323, 8.046], [5.031, 5.116, 4.155], [9.6, 6.934, 0.456], [10.459, 3.633, 5.01], [1.125, 6.338, 11.026], [4.346, 9.979, 6.883], [8.218, 8.22, 2.672], [2.236, 7.969, 6.072], [2.282, 9.44, 9.778], [5.074, 3.392, 10.134], [4.635, 7.416, 5.807], [0.782, 10.439, 3.237], [6.224, 2.307, 1.382], [4.209, 8.894, 3.832], [3.278, 6.473, 3.074], [5.302, 9.637, 9.372], [6.125, 0.939, 9.835], [5.868, 7.065, 2.139], [8.298, 0.02, 1.605], [8.66, 1.446, 6.566], [10.909, 0.877, 1.153], [1.653, 8.647, 0.983], [0.939, 2.006, 10.192], [6.523, 7.904, 7.654], [8.958, 0.902, 9.38], [0.109, 7.902, 7.77], [7.275, 3.132, 8.482], [4.396, 4.866, 1.317], [0.477, 6.207, 5.469], [6.69, 0.386, 3.69], [4.345, 2.663, 3.338], [2.595, 5.118, 6.548], [3.229, 2.449, 0.715], [10.117, 9.846, 6.65], [10.347, 8.537, 4.257], [2.645, 2.25, 5.587], [11.101, 10.796, 10.109], [1.897, 4.326, 3.771], [9.073, 7.52, 6.278], [8.236, 9.902, 10.703], [5.887, 5.783, 9.743], [9.345, 5.767, 4.044], [8.806, 2.182, 0.21], [1.685, 10.353, 5.465], [2.554, 6.978, 8.773], [0.874, 3.878, 1.193], [0.233, 6.149, 2.52], [6.841, 7.12, 4.952], [9.516, 4.414, 1.766], [10.146, 9.568, 1.008], [8.404, 2.222, 3.086], [10.454, 4.387, 10.44], [3.718, 0.093, 4.28], [0.359, 5.288, 8.081], [6.136, 5.456, 7.021], [4.053, 7.213, 0.008], [0.826, 2.523, 7.328], [7.474, 10.433, 8.13], [1.992, 0.092, 0.547], [5.739, 0.989, 7.369], [9.856, 3.252, 8.0], [9.244, 11.026, 4.096], [7.013, 7.791, 11.014], [3.692, 0.714, 10.075]], "Si": [[9.83, 8.396, 7.429], [6.057, 6.959, 6.45], [8.209, 0.594, 3.097]], "Ta": [[1.401, 2.137, 0.928], [3.696, 4.496, 3.038], [4.996, 1.832, 11.142], [5.855, 4.285, 8.553], [3.362, 9.308, 5.502], [2.409, 7.664, 10.597], [9.442, 0.262, 11.126], [8.547, 8.394, 0.833], [0.191, 5.119, 4.095], [1.744, 0.041, 9.729], [8.075, 3.241, 1.479], [4.613, 11.16, 8.47], [10.89, 5.472, 0.784], [4.886, 7.105, 3.729], [0.225, 3.675, 9.022], [10.322, 2.395, 6.365], [1.459, 6.667, 7.279], [7.56, 1.184, 8.141]]}}, "structure_relaxed_by_dft": {"cubic_cell_side_angstrom": 11.113, "positions_angstrom": {"Nb": [[1.916, 0.972, 4.464], [2.675, 3.258, 7.278], [4.994, 0.877, 3.021], [8.65, 7.362, 4.427], [10.743, 10.052, 4.974], [5.685, 5.896, 0.462], [7.015, 8.799, 9.152], [0.782, 10.075, 1.406]], "O": [[4.611, 0.241, 1.4], [4.48, 3.243, 7.716], [7.074, 4.721, 0.967], [2.086, 3.748, 8.956], [8.853, 8.196, 8.76], [1.638, 1.71, 2.79], [0.067, 0.999, 5.208], [2.654, 0.616, 7.917], [4.951, 5.069, 4.197], [9.36, 6.931, 0.663], [10.279, 3.504, 4.766], [1.002, 6.462, 10.801], [4.221, 9.865, 6.898], [8.084, 8.328, 2.81], [2.1, 7.876, 5.806], [2.345, 9.454, 9.54], [5.197, 3.525, 10.25], [4.504, 7.372, 5.774], [0.862, 10.304, 3.238], [6.188, 2.188, 1.491], [4.248, 8.85, 3.774], [3.229, 6.417, 3.027], [5.259, 9.598, 9.365], [6.091, 1.006, 9.718], [5.853, 6.958, 2.099], [8.325, 10.809, 1.627], [8.55, 1.406, 6.426], [10.837, 0.82, 1.146], [1.849, 8.656, 0.895], [0.793, 2.015, 10.095], [6.413, 7.857, 7.611], [8.995, 1.014, 9.213], [0.145, 7.812, 7.708], [7.237, 3.094, 8.374], [4.383, 4.776, 1.356], [0.393, 5.985, 5.421], [6.641, 0.195, 3.643], [4.307, 2.596, 3.347], [2.549, 4.938, 6.555], [3.209, 2.478, 0.682], [10.031, 9.757, 6.695], [10.36, 8.373, 4.326], [2.549, 2.292, 5.518], [11.02, 10.704, 9.875], [1.806, 4.266, 3.693], [8.964, 7.427, 6.303], [8.187, 9.916, 10.557], [6.125, 5.819, 9.681], [9.172, 5.749, 3.957], [8.708, 2.078, 0.254], [1.665, 10.305, 5.518], [2.622, 6.961, 8.558], [0.911, 3.968, 1.048], [0.251, 6.194, 2.432], [6.731, 7.082, 4.944], [9.608, 4.261, 1.892], [10.229, 9.379, 0.865], [8.405, 1.992, 3.068], [10.183, 4.415, 10.356], [3.675, 0.077, 4.276], [0.349, 5.317, 8.086], [5.991, 5.403, 6.966], [4.034, 7.018, 11.007], [0.69, 2.444, 7.318], [7.418, 10.335, 8.093], [1.973, 0.146, 0.44], [5.697, 0.974, 7.213], [9.661, 3.485, 7.708], [9.198, 10.774, 4.142], [6.936, 7.876, 11.023], [3.691, 0.8, 9.97]], "Si": [[9.752, 8.288, 7.446], [5.934, 6.915, 6.413], [8.182, 0.37, 3.098]], "Ta": [[1.367, 2.198, 0.884], [3.632, 4.423, 3.058], [4.981, 1.853, 11.094], [5.868, 4.283, 8.537], [3.335, 9.225, 5.427], [2.444, 7.641, 10.371], [9.454, 0.257, 10.917], [8.424, 8.556, 0.969], [0.074, 5.039, 3.929], [1.74, 0.13, 9.57], [8.112, 3.163, 1.578], [4.6, 11.113, 8.389], [10.743, 5.572, 0.711], [4.84, 7.03, 3.684], [0.054, 3.697, 8.912], [10.166, 2.401, 6.231], [1.467, 6.571, 7.091], [7.505, 1.14, 8.028]]}}, "run_times": ["melt and quench on the learned potential PET-MAD-S 1.6, 6 runs (97 to 100 atoms): 4,033 to 11,527 s each on 4 vCPUs (AMD EPYC, Intel Xeon).", "r²SCAN+rVV10 relaxation in VASP, 6 runs (97 to 100 atoms): 725 to 2,838 s each on 16 vCPUs (AMD EPYC, Intel Xeon).", "r²SCAN response to a field in VASP, 4 runs (97 to 100 atoms): 1,332 to 3,751 s each on 16 vCPUs (AMD EPYC, Intel Xeon).", "r²SCAN+rVV10 force constants in VASP, 4 runs (97 to 100 atoms): 517 to 873 s each on 16 vCPUs (AMD EPYC, Intel Xeon).", "r²SCAN+rVV10 elastic constants in VASP, 6 runs (97 to 100 atoms): 805 to 1,284 s each on 16 vCPUs (AMD EPYC, Intel Xeon).", "HSE06 levels in VASP, 4 runs (97 to 100 atoms): 195 to 407 s each on 16 vCPUs (AMD EPYC, Intel Xeon).", "r²SCAN optical spectrum in VASP, 4 runs (97 to 100 atoms): 756 to 1,212 s each on 16 vCPUs (AMD EPYC, Intel Xeon).", "r²SCAN response to a field in VASP (again, by damped steps, as the Born charges had missed their sum rule) (97 atoms): 3,098 s on 16 vCPUs (Intel Xeon)."]}